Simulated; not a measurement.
{"title": "Selective deposition: a molecule's loss from a full layer of CF₃COOH [trifluoroacetic acid] on bare Cu(111), by heat", "notation": "A star marks what is bound to the surface. Where an atom or a bond is called the face's, it may be the layer's.", "scope": "Only a few sorts of loss were searched, and “the by-product” is whatever leaves the layer. The molecule's going back as it came isn't among them. What a scission leaves on the metal wasn't followed further. No other isomer of what leaves was searched.", "series": [{"series": "Selective deposition: a molecule's loss from a layer of CF₃COOH [trifluoroacetic acid] on each surface, by heat", "what_changes": "the surface"}, {"series": "Selective deposition: a molecule's loss from a layer of each inhibitor on bare Cu(111), by heat", "what_changes": "the inhibitor"}], "method": {"slab": "The slab was cut from the bulk crystal, with 4 atomic layers. The lowest 2 are held at the bulk's places. Its pattern was then repeated in a wider cell. It carries a layer of C₂O₂F₃ from CF₃COOH, held by O–Cu bonds (CF₃COOH → C₂O₂F₃* + ½ H₂), with 9 in the cell, or 6.1 per nm². Learned potentials proposed that packing, and it's full by our own criterion. For each sort of loss up to three molecules were tried, from the half that the potential finds better held (or the nearest pairs, for a disulfide), and the easiest is given. A weaker one may go sooner, and the last ones later. For this record DFT relaxed all but the 54 held atoms of the slab's 171 (Cu₁₀₈C₁₈O₁₈F₂₇), in a periodic cell of 13.08 by 13.08 Å at 120° (1.48 nm²) that is 27.5 Å high.", "dft": "Plane-wave PAW DFT, with a cutoff of 570 eV (around which the plane waves fade out), a 2×2 mesh of k-points shifted from Γ by 0.5 and 0.5 of a step, Gaussian smearing of 0.2 eV and a dipole correction. Each gas is one molecule in a box, at the same cutoff. Structures were converged on r²SCAN+rVV10's own forces, to 0.03 eV/Å unless a doubt says otherwise, by our optimiser, in which a learned potential only chooses the next point. Each energy is then a single point with a search for lower electronic states, magnetic ones included. The values in optB88-vdW, rev-vdW-DF2 and RPBE are such single points on r²SCAN+rVV10's structures, and not those methods' own minima or saddles. RPBE has no dispersion term, so can put a state that dispersion binds, as it does a large adsorbed molecule, far too high.", "search_for_reactions": "The sorts of reaction were chosen by rule, from the molecule's groups and the face's sites. Each was searched with the potential PET-MAD (PET-MAD-S 1.6, learned from r²SCAN without spin), with D3(BJ) added, from many conformers at a few sites of each kind, by climbing from half-made bonds and by driving them. DFT followed the likeliest paths of the likeliest sorts, going by their tops and by how firmly their products are held. A product is its own path's, and a lower one may lie at another site. A saddle has a negative curvature in DFT, and was followed down on both sides. No barrier was searched for between the layer and a path's own start. A lower path, or another reaction altogether, may exist.", "warnings": "The optimiser's points go through the program's interface for dynamics, which can warn of a trajectory's energy whenever the search jumps to an unrelated structure. A real change of electronic state at a given structure shows against its single point, and is then listed as a doubt.", "states": "All of these are r²SCAN+rVV10's, unless a key names another method. An atom's number is its place in the cell, and a bonded neighbour is any atom within about 1.3 times the sum of the covalent radii, which at a saddle can be a mere contact. Energies count from the surface before the step, with any arriving gas far away. An imaginary wavenumber is from DFT's curvature along a direction that the optimiser's model gave, so its size is a lower limit. Where a molecule has no bound empty level, its LUMO is a state of its box. The dipole is the whole cell's, and is positive where its positive end is on top. Positions are those of the molecule and the atoms that hold it, with the vacuum along +z."}, "known_errors": ["This method's transition states missed our check against measurements: r²SCAN+rVV10 put 18 of 19, mostly of small molecules on silicon and metals, lower against the gas than experiments do, and was off by 0.38 eV on average (76% of their mean size, or 3.7 decades in a rate at 250 °C), and rev-vdW-DF2 by 0.30 eV (59%). A second check judged r²SCAN+rVV10's mean errors by pass marks that we fixed beforehand. Its measurements are mostly of small molecules, and its desorptions mostly of weakly bound ones, near 200 K. The 55 free-energy barriers to desorption from metals were 22% off, mostly too high, which passes, but is no better than guessing one value for all (rev-vdW-DF2 was 30% off, mostly too low, and misses). Without Au and Ag r²SCAN+rVV10's error is 32%, which would miss. The 31 on bare oxides and graphite were 18% off, which passes (rev-vdW-DF2 was 29% off, and misses). The 20 prefactors of desorption were 1.5 decades off, mostly too high, which only just passes, but is no better than guessing one value for all. The 16 free-energy barriers to a first reaction on metals were 26% off, mostly too low, which misses (rev-vdW-DF2 was 26% off, mostly too low, and misses). The 14 free-energy barriers to a layer's decomposition on metals were 51% off, mostly too high, which misses, and is no better than guessing one value for all (rev-vdW-DF2 was 50% off, and misses). The worst was four times too high, in a perfect layer that left its fragments no free site, and 3 more layers gave no value. The 10 chances that a precursor reacts at a collision were 4.2 decades off, too high in 8, which misses, and is no better than guessing one value for all (rev-vdW-DF2 was 4.0 decades off, too high in 8, and misses). About half of those references are our estimates from the dose that saturates a face, whereas the calculation is for its best site. The 12 chances that H₂ or CH₄ reacts at a collision with a metal were 1.6 decades off, too high in 12, which passes (rev-vdW-DF2 was 1.0 decades off, too high in 10, and passes). The 43 full layers' densities were 27% off, which misses. On metals the outcome was right for 42 of 43 molecules that react on heating, and 18 of 27 that leave whole, which misses. Another 5 of its slowest cases hadn't ended. No rate was checked for a precursor of Mo, Ru or Hf, on a native oxide, or for any precursor on a layer.", "Outside the rates, energies are electronic ones, extrapolated to no smearing, with no zero-point, thermal or entropy terms and no spin–orbit coupling. They hold for this slab and coverage, and the slab's size wasn't varied for this case.", "The layer is one small, perfect patch, and its neighbours' rearranging adds noise to every energy. A molecule beside a gap, a step or an earlier loss may go much sooner. One that has made further bonds to the face or to its neighbours, which this layer leaves out, may go much later.", "These are calculated steps on ideal slabs, and no forecast of whether or where a film grows, even where the methods agree. A rule that we built on such steps called 22 of 50 published cases of selective deposition rightly (44%), where always saying “no selectivity” gets 25."], "doubts": ["An acid's layer on a metal may also decompose by C–F scission, which wasn't searched, and so may go far sooner than this.", "Some of these results are doubtful; see the notes after them."], "reactions": [{"sort": "C–C scission", "equation": "C₂F₃O₂* → CF₃* + CO₂", "reacting_bonds": {"where_the_path's_search_began": "with the C brought to a Cu atom bonded to nine Cu, for the first molecule that was tried", "bonds_to_break": ["C117–C119"], "pairs_that_the_search_drew_together": ["C119–Cu94"], "bonds_free_to_break_or_stay": ["O116–Cu93", "O118–Cu89"]}, "outcome": "One saddle was found on the path.", "doubts": ["Some of these results are doubtful; see the notes after them."], "values": [{"quantity": "energy of the highest saddle, from the surface before it", "eV": {"r²SCAN+rVV10": 2.68, "optB88-vdW": 2.71, "rev-vdW-DF2": 2.69, "RPBE": 3.37}, "agreement": "The slab's 3 methods with dispersion agree on the sign, and span 0.03 eV, or 1% of r²SCAN+rVV10's value. RPBE, without dispersion, has the same sign as r²SCAN+rVV10."}, {"quantity": "energy of the path's last minimum, from the surface before it. It lies near or above the products apart, and no barrier between the two is known", "eV": {"r²SCAN+rVV10": 2.08, "optB88-vdW": 2.09, "rev-vdW-DF2": 2.15, "RPBE": 2.88}, "agreement": "The slab's 3 methods with dispersion agree on the sign, and span 0.07 eV, or 3% of r²SCAN+rVV10's value. RPBE, without dispersion, has the same sign as r²SCAN+rVV10."}, {"quantity": "reaction energy with the by-product in the gas, from the surface before it", "eV": {"r²SCAN+rVV10": 1.24, "optB88-vdW": 1.0, "rev-vdW-DF2": 0.91, "RPBE": 0.04}, "agreement": "The slab's 3 methods with dispersion agree on the sign, and span 0.33 eV, or 27% of r²SCAN+rVV10's value. RPBE, without dispersion, has the same sign as r²SCAN+rVV10."}], "states": [{"state": "the path's start", "is": "a minimum", "energy_eV": 0.07, "lengths_Å": {"C117–C119": 1.55, "C119–Cu94": 4.38, "O116–Cu93": 2.19, "O118–Cu89": 1.99}, "other_bonds_since_the_reactants": "Cu88–O116 and Cu103–O158 formed, and Cu103–O132 parted"}, {"state": "the saddle", "is": "a saddle", "energy_eV": 2.68, "lengths_Å": {"C117–C119": 2.15, "C119–Cu94": 3.0, "O116–Cu93": 2.92, "O118–Cu89": 2.78}, "imaginary_wavenumber_per_cm": 233, "bonded_neighbours_Å": {"Cu89": "C119 2.28, C117 2.28, 9 Cu at 2.46 to 2.62", "Cu93": "9 Cu at 2.44 to 2.56", "Cu94": "9 Cu at 2.42 to 2.53", "O116": "C117 1.21, Cu88 2.22", "C117": "O118 1.20, O116 1.21, Cu89 2.28", "O118": "C117 1.20, Cu107 2.11", "C119": "F121 1.34, F122 1.35, F120 1.40, Cu89 2.28"}, "bader_charges_e": {"Cu89": 0.17, "Cu93": 0.1, "Cu94": 0.14, "O116": -1.17, "C117": 1.96, "O118": -1.16, "C119": 1.61}, "work_function_eV": 6.45, "dipole_e_Å": -1.25, "other_bonds_since_the_reactants": "Cu88–O116, Cu103–O158, Cu107–O118 and Cu108–O144 formed, and Cu86–O158, Cu99–O144, Cu103–O132 and Cu107–O153 parted"}, {"state": "the path's end", "is": "a minimum", "energy_eV": 2.08, "lengths_Å": {"C117–C119": 2.8, "C119–Cu94": 2.69, "O116–Cu93": 3.27, "O118–Cu89": 3.07}, "bonded_neighbours_Å": {"Cu89": "C119 2.05, 9 Cu at 2.46 to 2.62", "Cu93": "9 Cu at 2.45 to 2.53", "Cu94": "9 Cu at 2.41 to 2.55", "O116": "C117 1.16", "C117": "O116 1.16, O118 1.16", "O118": "C117 1.16", "C119": "F121 1.34, F122 1.36, F120 1.43, Cu89 2.05"}, "bader_charges_e": {"Cu89": 0.15, "Cu93": 0.08, "Cu94": 0.17, "O116": -1.18, "C117": 2.34, "O118": -1.19, "C119": 1.48}, "work_function_eV": 6.37, "dipole_e_Å": -1.18, "other_bonds_since_the_reactants": "Cu89–C119, Cu99–F120, Cu103–O158 and Cu108–O144 formed, and Cu86–O158, Cu99–O144, Cu103–O132 and Cu107–O153 parted"}, {"state": "the surface after the step", "is": "a minimum", "lengths_Å": {"C119–Cu94": 3.05}, "bonded_neighbours_Å": {"Cu89": "C119 1.99, 9 Cu at 2.45 to 2.58", "Cu93": "9 Cu at 2.45 to 2.52", "Cu94": "9 Cu at 2.44 to 2.53", "C119": "F121 1.34, F120 1.35, F122 1.42, Cu89 1.99"}, "bader_charges_e": {"Cu89": 0.14, "Cu93": 0.16, "Cu94": 0.13, "C119": 1.56}, "work_function_eV": 6.42, "dipole_e_Å": -1.22, "other_bonds_since_the_reactants": "Cu89–C119, Cu103–O158 and Cu108–O144 formed, and Cu99–O144, Cu103–O132 and Cu107–O153 parted"}, {"state": "the leaving gas", "is": "a molecule of CO₂", "bonded_neighbours_Å": {"O116": "C117 1.16", "C117": "O116 1.16, O118 1.16", "O118": "C117 1.16"}, "bader_charges_e": {"O116": -1.17, "C117": 2.34, "O118": -1.17}, "homo_lumo_gap_eV": {"r²SCAN+rVV10": 9.0}}], "positions_Å": {"the saddle": "Cu88 5.08 3.67 12.05; Cu89 7.28 4.98 12.30; Cu93 7.25 2.48 12.04; Cu94 9.39 3.75 12.02; Cu107 5.09 6.27 12.12; O116 5.62 3.56 14.20; C117 5.87 4.74 14.07; O118 5.43 5.86 14.16; C119 7.98 4.75 14.46; F120 9.17 5.45 14.27; F121 7.58 5.11 15.68; F122 8.34 3.46 14.54", "the surface after the step": "Cu89 7.23 4.95 12.21; Cu93 7.22 2.49 12.10; Cu94 9.38 3.79 12.06; C119 7.23 4.42 14.12; F120 8.41 4.59 14.74; F121 6.30 5.03 14.87; F122 6.95 3.04 14.31"}, "notes_on_the_results": {"doubts": ["By the path's start, Cu103–O158 formed, and Cu103–O132 parted too. The energies include that.", "By the saddle, Cu86–O158 parted too. The energies include that."]}}, {"sort": "C–O scission", "equation": "C₂F₃O₂* → C₂F₃O* + O*", "reacting_bonds": {"where_the_path's_search_began": "with the C brought to a Cu atom bonded to nine Cu and one O, for the first molecule that was tried", "bonds_to_break": ["C117–O118"], "pairs_that_the_search_drew_together": ["C117–Cu89"]}, "outcome": "One saddle was found on the path.", "doubts": ["Some of these results are doubtful; see the notes after them."], "values": [{"quantity": "energy of the highest saddle, from the surface before it", "eV": {"r²SCAN+rVV10": 2.3, "optB88-vdW": 2.33, "rev-vdW-DF2": 2.3, "RPBE": 2.76}, "agreement": "The slab's 3 methods with dispersion agree on the sign, and span 0.03 eV, or 1% of r²SCAN+rVV10's value. RPBE, without dispersion, has the same sign as r²SCAN+rVV10."}, {"quantity": "reaction energy with all the products on the surface, from the surface before it", "eV": {"r²SCAN+rVV10": 1.88, "optB88-vdW": 1.96, "rev-vdW-DF2": 1.94, "RPBE": 2.41}, "agreement": "The slab's 3 methods with dispersion agree on the sign, and span 0.08 eV, or 4% of r²SCAN+rVV10's value. RPBE, without dispersion, has the same sign as r²SCAN+rVV10."}], "states": [{"state": "the saddle", "is": "a saddle", "energy_eV": 2.3, "lengths_Å": {"C117–O118": 1.96, "C117–Cu89": 1.96}, "imaginary_wavenumber_per_cm": 352, "bonded_neighbours_Å": {"Cu89": "O118 1.94, C117 1.96, 9 Cu at 2.38 to 2.66", "C117": "O116 1.24, C119 1.55, Cu89 1.96", "O118": "Cu107 1.92, Cu89 1.94, Cu108 1.99"}, "bader_charges_e": {"Cu89": 0.3, "C117": 0.87, "O118": -0.92}, "work_function_eV": 6.43, "dipole_e_Å": -1.22, "other_bonds_since_the_reactants": "Cu88–O116, Cu103–O158, Cu107–O118 and Cu108–O118 formed, and Cu93–O116, Cu103–O132 and Cu107–O153 parted"}, {"state": "the path's end", "is": "a minimum", "energy_eV": 1.88, "lengths_Å": {"C117–O118": 2.8, "C117–Cu89": 2.02}, "bonded_neighbours_Å": {"Cu89": "O118 1.87, C117 2.02, 9 Cu at 2.38 to 2.78", "C117": "O116 1.24, C119 1.55, Cu89 2.02, Cu93 2.08", "O118": "Cu107 1.85, Cu108 1.86, Cu89 1.87"}, "bader_charges_e": {"Cu89": 0.42, "C117": 0.68, "O118": -0.97}, "work_function_eV": 6.47, "dipole_e_Å": -1.26, "other_bonds_since_the_reactants": "Cu88–O116, Cu93–C117, Cu103–O158, Cu107–O118 and Cu108–O118 formed, and Cu93–O116, Cu103–O132 and Cu107–O153 parted"}], "notes_on_the_results": {"doubts": ["By the path's start, Cu103–O158 formed, and Cu103–O132 parted too. The energies include that."]}}], "rates": {"about": "Rates are by transition-state theory, from each named method's energies on r²SCAN+rVV10's structures, with a value for each temperature. The spread is the range of the methods' logarithms. rev-vdW-DF2 and optB88-vdW are close kin, so their agreement shows little. Gases are ideal, with their translation, rigid rotation, symmetry number and spin. Calculated vibrations are r²SCAN+rVV10's harmonic ones, of the whole molecule and of the surface's light atoms that it engages. A small imaginary one counts as real, and any under 50 cm⁻¹ is raised to that. Estimated vibrations come from a rule of ours, which turns a gas's rigid motions into soft vibrations and is fitted to calculated ones, so their prefactors are only typical ones. On 919 calculated states, most of them outside that fit, it misses the free energy's thermal part by 12% on average (about 13-fold in a rate at 280 °C), and by far more with bulky ligands, so it's shifted to match a like calculated state where there is one. Every site is taken to cover 0.2 nm², to match the calculated one, to ignore its neighbours and to trap each molecule that strikes it while it's empty. Desorption follows from that by detailed balance. “At once” marks a constant over kT/h, about 10¹³ s⁻¹, where this theory fails and no spread is given. A reaction's rate is how fast an unreacted site is converted for good, if that were its only reaction. A product can fall back until its by-product leaves, or until a further step uses it up, which is assumed to take a second. Only the time that a site spends unreacted is counted, so a rate can exceed that step's. A layer's group that leaves as a molecule counts as lost only once it's in the gas. Tunnelling, other conformers and a weakly bound molecule's free gliding are left out, so the spread isn't the whole error. These are single steps on an ideal face, and not rates of growth.", "celsius": [150, 250, 350, 450], "reactions": [{"equation": "C₂F₃O₂* → CF₃* + CO₂", "vibrations": "estimated", "over_its_transition_state": {"log10_prefactor_per_second_at_250_C": 13.2, "arrhenius_activation_energy_eV_at_250_C": {"r²SCAN+rVV10": 2.62, "rev-vdW-DF2": 2.64, "optB88-vdW": 2.65}, "log10_rate_constant_per_second": {"r²SCAN+rVV10": [-18.1, -12.1, -8.0, -5.1], "rev-vdW-DF2": [-18.2, -12.2, -8.1, -5.2], "optB88-vdW": [-18.4, -12.4, -8.3, -5.3], "spread": [0.3, 0.3, 0.3, 0.2]}}, "log10_reverse_rate_constant_per_second": {"r²SCAN+rVV10": [5.9, 7.3, 8.3, 9.0], "rev-vdW-DF2": [6.5, 7.8, 8.7, 9.4], "optB88-vdW": [5.6, 7.1, 8.2, 8.9], "spread": [0.9, 0.7, 0.5, 0.5]}, "log10_rate_per_site_per_second_if_it_were_the_only_reaction": {"r²SCAN+rVV10": [-18.1, -12.1, -8.0, -5.1], "rev-vdW-DF2": [-18.2, -12.2, -8.1, -5.2], "optB88-vdW": [-18.4, -12.4, -8.3, -5.3], "spread": [0.3, 0.3, 0.3, 0.2]}}, {"equation": "C₂F₃O₂* → C₂F₃O* + O*", "note": "By r²SCAN+rVV10 at 150 °C its product mostly falls back, so its rate rests on the assumed further step, and would be higher if that is quicker, as when its parts move apart on the metal or one of them desorbs.", "vibrations": "calculated and estimated", "over_its_transition_state": {"log10_prefactor_per_second_at_250_C": 13.2, "log10_rate_constant_per_second": {"r²SCAN+rVV10": [-13.5, -8.4, -5.0, -2.4], "rev-vdW-DF2": [-13.5, -8.4, -4.9, -2.4], "optB88-vdW": [-14.0, -8.8, -5.2, -2.7], "spread": [0.5, 0.4, 0.3, 0.3]}}, "log10_rate_per_site_per_second_if_it_were_the_only_reaction": {"r²SCAN+rVV10": [-21.5, -17.5, -14.7, -12.7], "rev-vdW-DF2": [-22.2, -18.0, -15.2, -13.1], "optB88-vdW": [-22.4, -18.2, -15.3, -13.2], "spread": [0.9, 0.7, 0.6, 0.5]}}]}, "notes_on_the_results": {"doubts": ["In C₂F₃O₂* → C₂F₃O* + O* nothing was followed to the gas. Its products lie where the path ended, which may be far above their lowest places. So the molecule may decompose nearly as fast as it crosses that top."]}, "run_times": ["r²SCAN+rVV10 relaxation, with the learned potential PET-MAD choosing the steps, 2 runs (168 to 171 atoms): 181 to 1,277 s each on 16 vCPUs (AMD EPYC, Intel Xeon).", "r²SCAN+rVV10 single point, with a search for lower electronic states, 8 runs (168 to 171 atoms): 1,312 to 4,116 s each on 16 vCPUs (AMD EPYC, Intel Xeon).", "search for the step's paths with the learned potential PET-MAD and D3(BJ), 2 runs (171 atoms): 3,395 to 6,626 s each on 32 vCPUs (AMD EPYC).", "r²SCAN+rVV10 search for saddles and their ends in the DFT code, with the learned potential PET-MAD choosing the steps, 2 runs (171 atoms): 3,451 to 18,851 s each on 16 vCPUs (AMD EPYC, Intel Xeon).", "rev-vdW-DF2 single point, with a search for lower electronic states (171 atoms): 973 s on 16 vCPUs (AMD EPYC).", "optB88-vdW single point, with a search for lower electronic states (171 atoms): 2,134 s on 16 vCPUs (Intel Xeon).", "RPBE single point, with a search for lower electronic states (171 atoms): 1,863 s on 16 vCPUs (Intel Xeon).", "rev-vdW-DF2 single points on 2 structures in the DFT code, with a search for lower electronic states (171 atoms): 4,090 s on 16 vCPUs (Intel Xeon).", "optB88-vdW single points on 2 structures in the DFT code, with a search for lower electronic states (171 atoms): 1,784 s on 16 vCPUs (AMD EPYC).", "RPBE single points on 2 structures in the DFT code, with a search for lower electronic states (171 atoms): 1,802 s on 16 vCPUs (Intel Xeon).", "r²SCAN+rVV10 relaxation of a molecule in the DFT code, with the learned potential PET-MAD choosing the steps (3 atoms): 50 s on 8 vCPUs (Intel Xeon).", "r²SCAN+rVV10 single point of a molecule in the DFT code, with a search for lower electronic states (3 atoms): 54 s on 8 vCPUs (Intel Xeon).", "rev-vdW-DF2 single point of a molecule in the DFT code, with a search for lower electronic states (3 atoms): 73 s on 8 vCPUs (Intel Xeon).", "optB88-vdW single point of a molecule in the DFT code, with a search for lower electronic states (3 atoms): 70 s on 8 vCPUs (Intel Xeon).", "RPBE single point of a molecule in the DFT code, with a search for lower electronic states (3 atoms): 34 s on 8 vCPUs (Intel Xeon).", "rev-vdW-DF2 single points on 3 structures in the DFT code, with a search for lower electronic states (171 atoms): 8,501 s on 16 vCPUs (Intel Xeon).", "optB88-vdW single points on 3 structures in the DFT code, with a search for lower electronic states (171 atoms): 2,890 s on 16 vCPUs (AMD EPYC).", "RPBE single points on 3 structures in the DFT code, with a search for lower electronic states (171 atoms): 7,930 s on 16 vCPUs (Intel Xeon).", "r²SCAN+rVV10 force constants by finite differences in the DFT code, 2 runs (171 atoms): 1,072 to 2,592 s each on 16 vCPUs (AMD EPYC, Intel Xeon)."]}